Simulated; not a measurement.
{"formula": "BaO3", "space_group": "Aea2", "property": "band gap", "method": {"name": "HSE06, without phonons or spin–orbit coupling, but for the values that name the coupling", "program": "dft"}, "notes": ["Coordinates of k are in the reciprocal axes of the conventional cell."], "structure": {"cell": {"a": 5.863, "b": 7.225, "c": 6.33}, "sites": [["Ba", "4a", 0, 0, 0], ["O", "4a", 0, 0, 0.4721], ["O", "8b", 0.093, 0.1436, 0.6061]], "relaxed_in": "r²SCAN", "starting_structure": "a calculated one from the Open Quantum Materials Database"}, "values": {"band_gap_eV": 4.49, "gap_type": "direct", "valence_top_at": "zone-boundary point k = (0, 1, 0)", "conduction_bottom_at": "zone-boundary point k = (0, 1, 0)", "least_direct_gap_eV": 4.49, "band_gap_with_spin_orbit_eV": 4.5}, "ground_state": {"method": "r²SCAN", "program": "dft", "energy_above_hull_meV_per_atom": 103, "band_gap_eV": 2.99, "magnetic_order": "none"}, "notes_on_the_results": {"notes": ["The gap with spin–orbit coupling is HSE06's, plus the 0.01 eV that the coupling adds to the gap in r²SCAN on this structure."], "on_the_method": {"known_error": "In our tests on crystals other than halides to which it gave 4 to 6 eV, HSE06 missed 14 measured band gaps by 0.4 eV on average, nearly always too narrow, and 28 edges of absorption by as much, either way."}}, "run_times": {"this_property": ["HSE06 single point (8 atoms, 64 k-points): 27 s on 16 vCPUs (Intel Xeon).", "r²SCAN+SOC single point with band energies (8 atoms, 72 k-points, with a search for the band edges over many further k-points): 16 s on 16 vCPUs (AMD EPYC).", "Together these used 11 vCPU-minutes.", "Of these, the runs added for a study of the band edges with spin–orbit coupling (methods run: r²SCAN+SOC) used 4.3 vCPU-minutes.", "A calculation may also rest on runs that weren't added for it."]}}